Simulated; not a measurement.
{"material": "amorphous Ta₅₄Ge₂₆Ti₂₀ oxide", "nominal_atomic_percent": {"Ge": 7.95, "O": 69.42, "Ta": 16.51, "Ti": 6.12}, "how_its_cells_were_made": "The learned potential PET-MAD-S 1.6 cooled 6 melts of about 99 atoms (starting temperature 3900 to 4400 K) at 85 to 97 K/ps, with its pressure corrected to DFT's, to 45% of their starting temperature, and then to 300 K in a few ps. VASP, in r²SCAN+rVV10 without spin, then relaxed each glass's atoms and volume at 0 K. Springs kept the hot anions from pairing. So fast a quench leaves more disorder than a real glass has, and the composition may really crystallise or unmix.", "cell": "Number 6 of 6. One cell's values scatter about the glass's.", "atoms_in_the_cell": {"Ge": 8, "O": 68, "Ta": 16, "Ti": 6}, "structure": {"method": "A learned potential's quench, last relaxed in r²SCAN+rVV10 by our DFT code.", "cubic_cell_side_angstrom": 11.071, "positions_angstrom": {"Ge": [[7.2, 3.76, 5.5], [10.04, 5.13, 4.84], [10.34, 10.94, 10.75], [2.81, 8.17, 9.22], [4.49, 8.72, 0.65], [8.46, 6.32, 2.35], [1.9, 10.71, 5.54], [0.43, 10.09, 7.77]], "O": [[1.75, 0.91, 4.29], [4.33, 7.09, 1.24], [8.72, 10.38, 10.41], [10.66, 3.98, 10.39], [7.89, 7.13, 3.86], [7.3, 1.79, 10.18], [8.61, 2.23, 1.6], [4.24, 9.81, 1.96], [2.61, 7.07, 5.64], [4.61, 1.99, 0.94], [2.6, 6.45, 9.5], [7.35, 3.06, 7.1], [10.97, 9.95, 0.93], [5.9, 2.58, 5.01], [2.11, 1.82, 8.48], [4.17, 2.08, 6.95], [10.01, 2.34, 8.29], [10.91, 6.35, 9.66], [8.71, 10.58, 2.66], [1.94, 3.19, 10.73], [8.49, 5.29, 5.78], [9.55, 5.18, 3.16], [1.39, 5.54, 0.89], [2.61, 3.17, 2.97], [0.88, 0.41, 6.78], [3.88, 5.46, 3.8], [3.75, 4.54, 1.25], [6.1, 5.16, 5.35], [4.25, 0.65, 3.91], [6.3, 0.09, 0.54], [2.25, 0.8, 1.58], [8.11, 7.12, 9.92], [10.88, 6.6, 5.32], [9.0, 5.05, 0.84], [6.79, 6.15, 1.81], [7.91, 8.61, 6.02], [1.97, 3.03, 5.72], [5.36, 7.51, 5.49], [3.72, 4.83, 6.96], [8.48, 0.33, 5.32], [0.97, 9.19, 6.11], [4.36, 8.28, 8.3], [1.27, 4.1, 8.46], [6.08, 10.82, 6.31], [3.1, 9.04, 10.69], [5.92, 8.86, 10.64], [7.81, 0.58, 8.18], [10.59, 1.62, 11.01], [5.09, 11.07, 8.96], [10.42, 1.53, 3.68], [10.8, 8.83, 3.65], [2.36, 9.58, 4.12], [8.26, 3.0, 4.35], [0.33, 3.08, 2.06], [0.27, 0.09, 9.3], [3.52, 10.61, 6.43], [5.52, 6.07, 10.07], [9.2, 7.67, 1.52], [1.04, 4.78, 3.78], [1.86, 7.16, 3.05], [6.33, 3.82, 0.69], [10.63, 3.56, 5.28], [6.81, 6.67, 7.56], [6.71, 1.39, 2.85], [1.34, 8.81, 8.6], [8.31, 4.31, 9.21], [6.85, 9.34, 8.33], [9.79, 9.8, 7.55]], "Ta": [[1.31, 5.22, 10.1], [7.19, 6.92, 5.56], [2.33, 5.4, 2.61], [4.95, 1.15, 5.57], [2.87, 2.53, 1.21], [0.55, 2.32, 9.31], [1.06, 7.86, 4.67], [4.14, 6.01, 5.55], [0.84, 2.72, 4.09], [9.22, 5.58, 10.14], [8.16, 10.31, 6.78], [6.43, 7.48, 9.15], [8.57, 1.24, 3.58], [5.38, 5.47, 0.79], [6.91, 10.85, 9.87], [6.56, 1.93, 1.07]], "Ti": [[4.88, 10.0, 7.6], [9.84, 9.25, 2.21], [8.21, 2.51, 8.54], [10.03, 3.23, 1.04], [3.07, 10.8, 2.89], [2.73, 3.23, 7.25]]}}, "density": {"method": "The volume that VASP's r²SCAN+rVV10 gave after the learned potential's quench.", "known_error": "It was 4% from the measured density (root mean square) in 45 oxide glasses and dense films.", "g_per_cm3": 5.94}, "thermal_conductivity": {"method": "Calculated by the harmonic theory of Allen and Feldman, in r²SCAN+rVV10 without spin, by our plane-wave PAW DFT code. That relaxed the cell's atoms again at its volume, to 0.003 eV/Å, and found its force constants by perturbation theory, at 500 eV and Γ. They were interpolated to 4×4×4 wavevectors, with the long-ranged forces of the Born charges. A mode's diffusivity sums its couplings to the others by the heat flux, and we gave that sum's delta function a Gaussian's standard deviation of 1.2 meV, which is four spacings of the lower half of the modes. The modes have Bose–Einstein statistics, and the structure is frozen at every temperature. Anharmonicity, the long free paths of sound waves, any electrons' heat and a film's interfaces are left out.", "known_error": "It usually reads low, and it failed its check on films. For about 55 bulk oxide glasses at room temperature, it gave a median 0.8 of the measured value, and 0.65 to 1.1 for eight in ten. About a quarter of those were measured as diffusivities, which we multiplied by our own heat capacities. For 19 oxide and nitride films the median was 0.8 too, but that range was 0.5 to 1.6, and it predicted the changes between one laboratory's films no better than assuming none. In–Zn and In–Ga–Zn oxides read 0.45 to 0.75, and no oxide of Hf or Zr could be checked. Other temperatures are nearly unchecked, and the cold values can be much lower still, as Si₃N₄'s was at 100 K.", "at_300_k_w_per_m_k": 0.695, "along_x_y_and_z_at_300_k_w_per_m_k": [0.674, 0.724, 0.686], "by_temperature_w_per_m_k": {"100 K": 0.358, "150 K": 0.483, "200 K": 0.574, "250 K": 0.642, "300 K": 0.695, "400 K": 0.767, "500 K": 0.811, "600 K": 0.839}}, "dielectric_response": {"method": "Perturbation theory in r²SCAN+rVV10 by our DFT code, on a shifted 2×2×2 mesh, with the ions' part from the harmonic modes at Γ. One soft mode can dominate that part in a cell.", "known_error": "These weren't themselves checked against measurements. In 356 oxide cells both constants were a median 2% above those of a method in VASP, whose static constant erred by about 25% against measured oxides. That one was 1.6 to 1.8 times too high for five of nine films with much La or Zr, and only 0.4 to 0.6 of the four highest measured constants, those of Nb₂O₅, SrTa₂O₆, LaLuO₃ and a bismuth borate.", "electronic_dielectric_constant": 3.99, "static_dielectric_constant": 14.6, "mean_born_charges_e": {"Ge": 4.11, "O": -2.33, "Ta": 6.1, "Ti": 4.61}}, "run_times": ["r²SCAN+rVV10 relaxation, perturbation theory with a field and Allen–Feldman sums in our DFT code (98 atoms): 515 s on 16 vCPUs (AMD EPYC)."]}